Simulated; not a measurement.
{"formula": "C16H28N2O16S2", "space_group": "P-1", "property": "Bader charges", "method": {"name": "r²SCAN+rVV10, with Bader's analysis of the density", "program": "our DFT code", "known_error": "In our tests on over 100 crystals, our DFT code's and VASP's mean charges of an element differed by 0.01 e in the median, and by about 0.3 e at most, in perchlorates, where our DFT code's match a calculation with all the electrons."}, "notes": ["Sites are numbered by element in the order of the structure's list, and are given only where an element's atoms differ by 0.05 e or more.", "A Bader charge is not an oxidation state: in a salt it's usually smaller, and in an alloy it also counts how the atoms share the space.", "Our own script averages the atoms' charges, and gives any maximum of the density on a bond between two like atoms of a non-metal or metalloid to those atoms.", "The remaining notes are on the crystal's structure and ground state.", "In a crystal of molecules, the gap in r²SCAN+rVV10 was typically 35 to 45% narrower than by G₀W₀ in our tests."], "caution": "The crystal's structure or ground state is in some doubt; see the notes after the results.", "structure": {"cell": {"a": 6.888, "b": 7.008, "c": 12.32, "alpha": 86.51, "beta": 75.97, "gamma": 79.49}, "sites": [["C", "2i", -0.0009, 0.2522, 0.4705], ["C", "2i", 0.0545, 0.7571, 0.6308], ["C", "2i", 0.0914, 0.1779, 0.2745], ["C", "2i", 0.1555, 0.6808, 0.4286], ["C", "2i", 0.2037, 0.1937, 0.4766], ["C", "2i", 0.2951, 0.1222, 0.2798], ["C", "2i", 0.3509, 0.1302, 0.3796], ["C", "2i", 0.4421, 0.6023, 0.0118], ["H", "2i", 0.1342, 0.2426, 0.6302], ["H", "2i", 0.1382, 0.2789, 0.9305], ["H", "2i", 0.2127, 0.7153, 0.6325], ["H", "2i", 0.1798, 0.51, 0.1087], ["H", "2i", 0.1955, 0.7411, 0.1271], ["H", "2i", 0.2092, 0.1169, 0.8411], ["H", "2i", 0.3596, 0.6275, 0.7654], ["H", "2i", 0.3374, 0.4066, 0.7853], ["H", "2i", 0.3385, 0.5634, 0.183], ["H", "2i", 0.3727, 0.6619, 0.9436], ["H", "2i", 0.4091, 0.0684, 0.2058], ["H", "2i", 0.4344, 0.5737, 0.3711], ["H", "2i", 0.4583, 0.3011, 0.9749], ["H", "2i", 0.5068, 0.082, 0.3853], ["O", "2i", 0.0376, 0.3377, 0.0825], ["O", "2i", 0.1128, 0.6794, 0.3366], ["O", "2i", 0.1519, -0.0089, 0.0905], ["O", "2i", 0.1979, 0.8659, 0.8165], ["O", "2i", 0.1927, 0.2564, 0.8508], ["O", "2i", 0.2603, 0.1954, 0.5725], ["O", "2i", 0.339, 0.6222, 0.4436], ["O", "2i", 0.4332, 0.4957, 0.75], ["N", "2i", 0.2781, 0.6024, 0.1144], ["S", "2i", 0.0169, 0.1571, 0.149]], "relaxed_in": "r²SCAN+rVV10", "starting_structure": "a measured one from the Crystallography Open Database"}, "values": {"mean_charges_e": {"C": 0.3, "H": 0.42, "O": -1.3, "N": -1.16, "S": 3.37}, "charges_of_unlike_sites_e": {"C1": 0.0, "C2": 0.01, "C3": -0.19, "C4": 1.64, "C5": 0.62, "C6": -0.02, "C7": 0.0, "C8": 0.31, "H1": 0.64, "H2": 0.62, "H3": 0.11, "H4": 0.51, "H5": 0.52, "H6": 0.63, "H7": 0.62, "H8": 0.66, "H9": 0.51, "H10": 0.09, "H11": 0.08, "H12": 0.66, "H13": 0.07, "H14": 0.11, "O1": -1.41, "O2": -1.25, "O3": -1.41, "O4": -1.41, "O5": -1.25, "O6": -1.2, "O7": -1.23, "O8": -1.27}, "mean_basin_volumes_Å3": {"C": 9.4, "H": 3.4, "O": 17.4, "N": 12.5, "S": 5.2}}, "ground_state": {"method": "r²SCAN+rVV10", "program": "our DFT code", "energy_above_hull_meV_per_atom": 126, "magnetic_order": "none"}, "notes_on_the_results": {"notes": ["The remaining notes are on the crystal's structure and ground state.", "The crystal's relaxation moved far from the starting structure.", "Its volume ends 7% smaller than in the measured structure from which it began. The calculation leaves out thermal and zero-point expansion."]}, "run_times": {"this_property": ["Our DFT code, r²SCAN+rVV10 single point with Bader charges (64 atoms, 80 k-points): 74 s on 16 vCPUs (Intel Xeon)."]}}